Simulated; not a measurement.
{"formula": "TiCo2Zn", "space_group": "Fm-3m", "property": "magnetic moments under pressure", "method": {"name": "r²SCAN, from cells of slightly less and more volume with the shape and atoms relaxed, at 0 K", "program": "dft", "known_error": "In our tests of r²SCAN on three strongly magnetic metals, the net moment's fall with pressure was within 12% of the measured one in two of them, but three times too small in YFe₂, and in 29 crystals whose d ln m/d ln V was 1 or more, another meta-GGA found no magnetic order in half, and typically differed by a factor of two in the rest."}, "notes": ["The remaining notes are on the crystal's structure and ground state.", "r²SCAN can give a metal moments that are too large, or that the real one lacks, and can choose the wrong order."], "caution": "The crystal's structure or ground state is in some doubt; see the notes after the results.", "values": {"log_moment_slope_with_log_volume": 3.48, "hydrostatic_bulk_modulus_GPa": 144}, "structure": {"cell": {"a": 5.803}, "sites": [["Ti", "4a", 0, 0, 0], ["Co", "8c", 0.25, 0.25, 0.25], ["Zn", "4b", 0.5, 0.5, 0.5]], "relaxed_in": "r²SCAN", "starting_structure": "a calculated one from the Open Quantum Materials Database"}, "ground_state": {"method": "r²SCAN", "program": "dft", "energy_above_hull_meV_per_atom": 0, "magnetic_order": "antiferromagnetic"}, "notes_on_the_results": {"notes": ["With 2% less and more volume (steps of 0.02 in ln V), and the shape and atoms relaxed, in the same magnetic order, the pressure changes by +2.98 and −2.80 GPa, which is a bulk modulus of 144 GPa.", "The integral of the spin density's size, which is 0.70 μB per atom, changes by −7.51% when squeezed and by +6.40% when stretched, so d ln m/d ln V is 3.48.", "The remaining notes are on the crystal's structure and ground state.", "In its magnetic order, a distortion strains the crystal by up to 1.9%, which is averaged out in the structure that is given."]}, "run_times": {"this_property": ["r²SCAN relaxation in a fixed cell, 7 runs (8 atoms, 864 k-points, spin-polarised, 1 step): 11 to 22 s each on 16 vCPUs (AMD EPYC), summing to 1.7 min."]}}